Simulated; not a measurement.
{"series": "Ions by the loss of I from MnIₙ, in the gas", "what_changes": "the number of I ligands, n", "about": "These values are gathered from the members' own records, and the series may have further members that aren't given here. A pair of members is compared in the methods that have both. The methods disagree on it if two put it in opposite orders, each by more than any stated margin, and it's otherwise too close to tell if one is within that margin. Signs are counted likewise. A percentage is null where the mean size is within the margin. Agreement between methods doesn't show that they're right.", "quantities": [{"quantity": "the threshold at 0 K of dissociative attachment, with the electron on what is lost, in eV", "methods_and_checks": ["A threshold is the least energy that an electron has to bring for the parts at rest, with no barrier or resonance calculated, and a negative one means that the step gives out energy. Single points in PySCF, in a triple-zeta basis with diffuse functions (quadruple zeta for CCSD(T)), on ωB97X-D3(BJ) structures, with a shared spin–orbit shift and, unless the value is vertical, zero-point energy. A member may never have been made. Each ion has the lowest form that any start reached. Other isomers weren't searched for, and may lie lower. Thresholds of attachment aren't checked against measurements."], "members": [{"member": "e⁻ + MnI → Mn + I⁻", "ωB97M-V": -0.96, "PBE0-D3(BJ)": -0.45, "r²SCAN-D4": -0.2, "B2GP-PLYP-D3(BJ)": -0.73, "CCSD(T)": -0.79}, {"member": "e⁻ + MnI2 → MnI + I⁻", "ωB97M-V": 0.34, "PBE0-D3(BJ)": 0.28, "r²SCAN-D4": 0.24, "B2GP-PLYP-D3(BJ)": 0.34, "CCSD(T)": 0.26}, {"member": "e⁻ + MnI3 → MnI2 + I⁻", "note": "In ωB97M-V, MnI3 is a mixture of spins (⟨S²⟩ is 6.90, against 6.00 for a pure quintet), and no energy is corrected for that.", "ωB97M-V": -2.2, "PBE0-D3(BJ)": -2.04, "r²SCAN-D4": -1.99, "B2GP-PLYP-D3(BJ)": -2.11, "CCSD(T)": -2.27}], "agreement": {"margin": 0.05, "all methods": {"on_each_member's_sign": {"agree": 3, "disagree": 0}, "on_each_pair's_order": {"agree": 3, "disagree": 0}}, "PBE0-D3(BJ) against ωB97M-V": {"on_each_member's_sign": {"agree": 3, "disagree": 0}, "on_each_pair's_order": {"agree": 3, "disagree": 0}, "mean_difference": 0.203, "mean_absolute_difference_as_percent_of_the_mean_size": 20.9, "mean_absolute_difference_in_changes_between_members_as_percent_of_their_mean_size": 22.4}, "r²SCAN-D4 against ωB97M-V": {"on_each_member's_sign": {"agree": 3, "disagree": 0}, "on_each_pair's_order": {"agree": 3, "disagree": 0}, "mean_difference": 0.29, "mean_absolute_difference_as_percent_of_the_mean_size": 30.6, "mean_absolute_difference_in_changes_between_members_as_percent_of_their_mean_size": 33.9}, "B2GP-PLYP-D3(BJ) against ωB97M-V": {"on_each_member's_sign": {"agree": 3, "disagree": 0}, "on_each_pair's_order": {"agree": 3, "disagree": 0}, "mean_difference": 0.107, "mean_absolute_difference_as_percent_of_the_mean_size": 9.1, "mean_absolute_difference_in_changes_between_members_as_percent_of_their_mean_size": 9.1}, "CCSD(T) against ωB97M-V": {"on_each_member's_sign": {"agree": 3, "disagree": 0}, "on_each_pair's_order": {"agree": 3, "disagree": 0}, "mean_difference": 0.00667, "mean_absolute_difference_as_percent_of_the_mean_size": 9.1, "mean_absolute_difference_in_changes_between_members_as_percent_of_their_mean_size": 9.8}}}, {"quantity": "the threshold at 0 K of dissociative ionisation, in eV", "methods_and_checks": ["A threshold is the least energy that an electron has to bring for the parts at rest, with no barrier or resonance calculated, and a negative one means that the step gives out energy. Single points in PySCF, in a triple-zeta basis with diffuse functions (quadruple zeta for CCSD(T)), on ωB97X-D3(BJ) structures, with a shared spin–orbit shift and, unless the value is vertical, zero-point energy. A member may never have been made. Each ion has the lowest form that any start reached. Other isomers weren't searched for, and may lie lower. The check that follows covers only the members that are marked as within it. On 16 measured thresholds of dissociative ionisation (of halomethanes, three hydrides and three carbonyls), ωB97M-V is off by a mean of 0.25 eV (2.1%), which passes the limit of 3% that was set beforehand, as do its trends."], "members": [{"member": "e⁻ + MnI → Mn⁺ + I + 2 e⁻", "note": "The spin–orbit shift, which is only rough for a transition metal's ions, is 0.29 eV for this value.", "ωB97M-V": 9.53, "PBE0-D3(BJ)": 9.65, "r²SCAN-D4": 9.77, "B2GP-PLYP-D3(BJ)": 9.55, "CCSD(T)": 9.55}, {"member": "e⁻ + MnI2 → MnI⁺ + I + 2 e⁻", "note": "The spin–orbit shift, which is only rough for a transition metal's ions, is 0.32 eV for this value.", "ωB97M-V": 10.77, "PBE0-D3(BJ)": 10.81, "r²SCAN-D4": 10.85, "B2GP-PLYP-D3(BJ)": 10.81, "CCSD(T)": 10.81}, {"member": "e⁻ + MnI3 → MnI2⁺ + I + 2 e⁻", "note": "The spin–orbit shift, which is only rough for a transition metal's ions, is 0.57 eV for this value. In ωB97M-V, MnI3 is a mixture of spins (⟨S²⟩ is 6.90, against 6.00 for a pure quintet), and no energy is corrected for that. Its own record has more doubts.", "ωB97M-V": 10.08, "PBE0-D3(BJ)": 10.04, "r²SCAN-D4": 9.96, "B2GP-PLYP-D3(BJ)": 10.14, "CCSD(T)": 10.04}], "agreement": {"margin": 0.05, "all methods": {"on_each_member's_sign": {"agree": 3, "disagree": 0}, "on_each_pair's_order": {"agree": 3, "disagree": 0}}, "PBE0-D3(BJ) against ωB97M-V": {"on_each_member's_sign": {"agree": 3, "disagree": 0}, "on_each_pair's_order": {"agree": 3, "disagree": 0}, "mean_difference": 0.04, "mean_absolute_difference_as_percent_of_the_mean_size": 0.7, "mean_absolute_difference_in_changes_between_members_as_percent_of_their_mean_size": 12.9}, "r²SCAN-D4 against ωB97M-V": {"on_each_member's_sign": {"agree": 3, "disagree": 0}, "on_each_pair's_order": {"agree": 3, "disagree": 0}, "mean_difference": 0.0667, "mean_absolute_difference_as_percent_of_the_mean_size": 1.4, "mean_absolute_difference_in_changes_between_members_as_percent_of_their_mean_size": 29.0}, "B2GP-PLYP-D3(BJ) against ωB97M-V": {"on_each_member's_sign": {"agree": 3, "disagree": 0}, "on_each_pair's_order": {"agree": 3, "disagree": 0}, "mean_difference": 0.04, "mean_absolute_difference_as_percent_of_the_mean_size": 0.4, "mean_absolute_difference_in_changes_between_members_as_percent_of_their_mean_size": 3.2}, "CCSD(T) against ωB97M-V": {"on_each_member's_sign": {"agree": 3, "disagree": 0}, "on_each_pair's_order": {"agree": 3, "disagree": 0}, "mean_difference": 0.00667, "mean_absolute_difference_as_percent_of_the_mean_size": 0.3, "mean_absolute_difference_in_changes_between_members_as_percent_of_their_mean_size": 6.5}}}, {"quantity": "the threshold at 0 K of dissociative attachment, with the electron on what remains, in eV", "methods_and_checks": ["A threshold is the least energy that an electron has to bring for the parts at rest, with no barrier or resonance calculated, and a negative one means that the step gives out energy. Single points in PySCF, in a triple-zeta basis with diffuse functions (quadruple zeta for CCSD(T)), on ωB97X-D3(BJ) structures, with a shared spin–orbit shift and, unless the value is vertical, zero-point energy. A member may never have been made. Each ion has the lowest form that any start reached. Other isomers weren't searched for, and may lie lower. Thresholds of attachment aren't checked against measurements."], "members": [{"member": "e⁻ + MnI2 → MnI⁻ + I", "ωB97M-V": 1.54, "PBE0-D3(BJ)": 1.88, "r²SCAN-D4": 2.0, "B2GP-PLYP-D3(BJ)": 1.7, "CCSD(T)": 1.6}, {"member": "e⁻ + MnI3 → MnI2⁻ + I", "note": "In ωB97M-V, MnI3 is a mixture of spins (⟨S²⟩ is 6.90, against 6.00 for a pure quintet), and no energy is corrected for that. In the reference determinant of B2GP-PLYP-D3(BJ), MnI2⁻ is a mixture of spins (⟨S²⟩ is 6.56, against 6.00 for a pure quintet), which makes B2GP-PLYP-D3(BJ) less sure.", "ωB97M-V": -1.11, "PBE0-D3(BJ)": -0.59, "r²SCAN-D4": -0.48, "B2GP-PLYP-D3(BJ)": -0.64, "CCSD(T)": -0.85}], "agreement": {"margin": 0.05, "all methods": {"on_each_member's_sign": {"agree": 2, "disagree": 0}, "on_each_pair's_order": {"agree": 1, "disagree": 0}}, "PBE0-D3(BJ) against ωB97M-V": {"on_each_member's_sign": {"agree": 2, "disagree": 0}, "on_each_pair's_order": {"agree": 1, "disagree": 0}, "mean_difference": 0.43, "mean_absolute_difference_as_percent_of_the_mean_size": 32.5, "mean_absolute_difference_in_changes_between_members_as_percent_of_their_mean_size": 6.8}, "r²SCAN-D4 against ωB97M-V": {"on_each_member's_sign": {"agree": 2, "disagree": 0}, "on_each_pair's_order": {"agree": 1, "disagree": 0}, "mean_difference": 0.545, "mean_absolute_difference_as_percent_of_the_mean_size": 41.1, "mean_absolute_difference_in_changes_between_members_as_percent_of_their_mean_size": 6.4}, "B2GP-PLYP-D3(BJ) against ωB97M-V": {"on_each_member's_sign": {"agree": 2, "disagree": 0}, "on_each_pair's_order": {"agree": 1, "disagree": 0}, "mean_difference": 0.315, "mean_absolute_difference_as_percent_of_the_mean_size": 23.8, "mean_absolute_difference_in_changes_between_members_as_percent_of_their_mean_size": 11.7}, "CCSD(T) against ωB97M-V": {"on_each_member's_sign": {"agree": 2, "disagree": 0}, "on_each_pair's_order": {"agree": 1, "disagree": 0}, "mean_difference": 0.16, "mean_absolute_difference_as_percent_of_the_mean_size": 12.1, "mean_absolute_difference_in_changes_between_members_as_percent_of_their_mean_size": 7.5}}}]}